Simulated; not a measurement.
{"formula": "InSb", "space_group": "F-43m", "property": "a dopant's or impurity's charge states, levels and formation energy", "of": {"defect": "Ru on In's site"}, "series": ["Guests on In's site in InSb (F-43m)", "Ru on In's site in different crystals"], "results": {"r²SCAN+rVV10": {"method": {"name": "r²SCAN+rVV10 supercell at one k-point, searched from several starting structures in PBEsol, corrected for its size, and set against HSE06's band edges, with the energies of the states that are stable or nearly so from a larger supercell of 128 atoms at four k-points", "program": "VASP 6.6.1 for the supercells and the alignment of the band edges, and our DFT code for the host's permittivities, gap in HSE06 and competing phases, with our own scripts for the search, the relaxations and the size correction", "known_error": "As it's run here, against 33 measured levels of 4d and 5d metals on a site (21 in Si or Ge), this method was 0.18 eV off on average, or 14% of the gap (35% at worst), and mostly too high, where guessing mid-gap is 26% off. Any that it didn't find in the gap (5) count as at its edge. That passed our mark. For impurities of all sorts it missed our pass mark in Ge, since it lacked over a fifth of the levels and it often mistook the change from one guest to another: 29 levels were 24% of the gap off on average, and mostly too high. The tests of the method as it's run here weren't blind: the calculation, and our rules for which values count, were refined after results on those cases had been seen, though nothing was fitted to them. Formation energies were checked only for 8 interstitial 3d metals in Si, and were 0.43 eV (16%) from measured ones on average, and mostly too low.", "formation_energies": "They are VASP's, all raised by 0.04 eV, which is our DFT code's difference from it on single points at a charge of +1, each with its own elements. That is because VASP's PAW files here are lighter."}, "values": {"host_band_gap_in_HSE06_eV": 0.36, "stable_charges": [1, 0], "transition_levels": [{"charges": "+1/0", "above_valence_band_eV": 0.32, "below_conduction_band_eV": 0.04}], "formation_energy_with_fermi_level_at_valence_band_top_eV": {"+1": 2.2, "0": 2.53, "-1": 3.2, "-2": 4.24}, "formation_energy_with_fermi_level_in_mid_gap_eV": 2.38, "growth_for_these_energies": {"favours_the_defect": "most", "chemical_potentials_from_elements_at_0_K_eV": {"Ru": -0.41, "In": -0.17}, "in_equilibrium_with": ["solid RuIn₃ from the Materials Project", "solid RuSb₂ from the Materials Project"]}, "unpaired_electrons": {"+1": 0, "0": 1}}, "bader_charges": {"method": "Bader's partition of r²SCAN+rVV10's density in our DFT code, on VASP's structures and spins, in units of e. They are usually much smaller than formal charges.", "by_the_cell's_charge": {"+1": {"guest": -0.22, "atom_that_it_replaces": 0.53, "nearest_neighbours": [{"element": "Sb", "count": 4, "mean_charge": -0.27, "in_the_perfect_crystal": -0.53}]}, "0": {"guest": -0.24, "atom_that_it_replaces": 0.53, "nearest_neighbours": [{"element": "Sb", "count": 4, "mean_charge": -0.29, "in_the_perfect_crystal": -0.53}]}}}, "second_code": {"method": "Our DFT code repeated the stable states in r²SCAN+rVV10 as single points on VASP's structures and spins, with its own PAW files and its own energies of the elements. It then searched each for a lower electronic state, with the spin free and the atoms held. The structures, the band edges, any change in a larger supercell and any hydrogen-like estimate are taken from the first calculation, so those aren't checked.", "levels_above_valence_band": {"(+1/0)": {"VASP_eV": 0.32, "dft_eV": 0.32, "difference_as_percent_of_the_gap": -1.9}}, "formation_energy_from_the_elements_in_mid_gap": {"VASP_eV": 2.1, "dft_eV": 2.14, "difference_as_percent": 2.1}, "search_by_charge": {"+1": "It found no state more than 0.05 eV lower.", "0": "It found no state more than 0.05 eV lower."}}}, "HSE06": {"method": {"name": "HSE06 supercell at one k-point, with the atoms relaxed from where r²SCAN+rVV10 left them after a search in PBEsol, and also from where the other hybrid did, and corrected for its size, with r²SCAN+rVV10's changes of energy in a larger supercell of 128 atoms at four k-points", "program": "Our DFT code, after the semilocal runs in VASP 6.6.1, with our own scripts for the search, the relaxations and the size correction", "known_error": "As it's run here, against 33 measured levels of 4d and 5d metals on a site (21 in Si or Ge), this method was 0.12 eV off on average, or 10% of the gap (32% at worst), and mostly too high, where guessing mid-gap is 26% off. Any that it didn't find in the gap (6) count as at its edge. That passed our mark. For impurities of all sorts it missed our pass mark in Ge, since it lacked over a fifth of the levels and it often mistook the change from one guest to another: 30 levels were 24% of the gap off on average, and mostly too high. The tests of the method as it's run here weren't blind: the calculation, and our rules for which values count, were refined after results on those cases had been seen, though nothing was fitted to them."}, "values": {"host_band_gap_eV": 0.36, "stable_charges": [1, 0], "transition_levels": [{"charges": "+1/0", "above_valence_band_eV": 0.2, "below_conduction_band_eV": 0.16}], "capture_of_a_carrier": {"check_of_the_relaxation_energy": {"method": "r²SCAN+rVV10 in VASP, on its own structures, corrected for each cell's size", "in_the_first_supercell_at_one_k_point_eV": 0.12, "in_128_atoms_with_four_k_points_eV": 0.06, "note": "If the defect's level is nearly degenerate, those four can hide a real Jahn–Teller distortion, and that cell's value may itself be too low."}, "doubt": "In r²SCAN+rVV10 a larger supercell with four k-points makes the relaxation energy 50% lower. If the defect's level is nearly degenerate, those four can hide a real Jahn–Teller distortion, and that cell's value may itself be too low. Neither cell's value is known to be right. This capture's own is the first cell's, so it and the distance, Huang–Rhys factor, barrier and emission that go with it can't be trusted. The zero-phonon line doesn't depend on it.", "charge_before": 0, "captures": "hole", "zero_phonon_line_eV": 0.2, "relaxation_energy_eV": 0.17, "mean_phonon_energy_meV": 15, "huang_rhys_factor": null, "classical_barrier_to_nonradiative_capture_eV": null, "emission_peak_if_radiative_eV": null, "emission_width_at_300_K_eV": null}}}, "DD-RSH-CAM": {"method": {"name": "DD-RSH-CAM supercell at one k-point, with the atoms relaxed from where r²SCAN+rVV10 left them after a search in PBEsol, and corrected for its size, with r²SCAN+rVV10's changes of energy in a larger supercell of 128 atoms at four k-points", "program": "Our DFT code, after the semilocal runs in VASP 6.6.1, with our own scripts for the search, the relaxations and the size correction", "known_error": "As it's run here, against 31 measured levels of 4d and 5d metals on a site (21 in Si or Ge), this method was 0.17 eV off on average, or 13% of the gap (32% at worst), and mostly too high, where guessing mid-gap is 25% off. Any that it didn't find in the gap (6) count as at its edge. That passed our mark. It gave no value for 2 more. For impurities of all sorts it missed our pass mark in Ge, since it lacked over a fifth of the levels and it often mistook the change from one guest to another: 30 levels were 23% of the gap off on average, and mostly too high. The tests of the method as it's run here weren't blind: the calculation, and our rules for which values count, were refined after results on those cases had been seen, though nothing was fitted to them."}, "values": {"host_band_gap_eV": 0.44, "stable_charges": [1, 0], "transition_levels": [{"charges": "+1/0", "above_valence_band_eV": 0.14, "below_conduction_band_eV": 0.29}]}}}, "agreement": "The functionals r²SCAN+rVV10, HSE06 and DD-RSH-CAM agree that this defect can turn positive (a donor level), and that it is stable at a charge of +1 and 0. A level counts here however deep it is, and needn't dope the crystal. The one level that can be compared is (+1/0): r²SCAN+rVV10, HSE06 and DD-RSH-CAM put it 89%, 56% and 32% of the way up their gaps, and differ by 57% of the gap. These results aren't independent: the hybrids start from r²SCAN+rVV10's structures and spins, or from each other's, and try no other charge, and r²SCAN+rVV10 takes HSE06's band edges.", "formation_energy_from_the_elements_in_mid_gap": {"about": "The guest comes from its element at 0 K, and any atom that it replaces returns to its own, so no compound limits their chemical potentials. The Fermi level is in the middle of HSE06's gap, and each method has its own lowest charge there. The elements have r²SCAN's structures and magnetic orders in each method, but for weak moments and moves worth under 0.05 eV, and any change that r²SCAN found in a larger supercell is added in each. Unless it's noted otherwise, the r²SCAN and rev-vdW-DF2 values are VASP's, shifted by our DFT code's difference from it on single points in r²SCAN. The HSE06 value comes from the same code and supercells as its levels, with no dispersion forces. The rev-vdW-DF2 value comes from single points in VASP on r²SCAN's structures and spins, at each charge within 0.5 eV of the lowest in r²SCAN. HSE06's and rev-vdW-DF2's formation energies haven't been checked against measurements. HSE06's value rests on elemental Ru, and a hybrid is poorly suited to a metal with partly filled d bands.", "r²SCAN+rVV10": {"program": "VASP, shifted towards our DFT code", "charge": 1, "energy_eV": 2.14}, "HSE06": {"program": "our DFT code", "charge": 1, "energy_eV": 2.02, "by_charge_with_fermi_level_at_valence_band_top_eV": {"+1": 1.84, "0": 2.04}}, "rev-vdW-DF2": {"program": "VASP, shifted towards our DFT code", "charge": 1, "energy_eV": 1.76}, "agreement": {"on_the_sign": "they agree", "spread_eV": 0.38, "spread_as_percent_of_the_mean_size": 19}}, "explaining_quantities": {"about": "These are for the first supercell, and the charges that came out stable, except those whose energy is only an estimate. Each functional relaxes from the last one's structure, and stops once it's predicted to gain under 8 meV more (16 in r²SCAN, after its first step), so distances may be a few hundredths of an Å off its own minimum, or still the last one's. One k-point can split bonds that should be equal, by as much as 6% for a soft centre in a narrow gap, and so a splitting of that size doesn't show a real distortion. A guest's move off its site may be false too. Orbitals are Kohn–Sham ones at the supercell's one k-point, which misses the band edges, and count from that functional's own valence-band top with no correction for the cell's charge, so they aren't transition levels. The nearest atoms needn't all be bonded.", "host_band_edges_on_r²SCAN+rVV10's_structure_with_the_mean_potentials_aligned": {"r²SCAN+rVV10": {"valence_band_top_eV": 0.0, "conduction_band_bottom_eV": 0.11}, "HSE06": {"valence_band_top_eV": -0.2, "conduction_band_bottom_eV": 0.16}}, "host_static_permittivity_in_HSE06_principal_values": [16.0, 16.0, 16.0], "r²SCAN+rVV10": {"moments_and_shares": "within VASP's atomic spheres", "nearest_atoms_of_the_replaced_atom_Å": {"Sb": [2.82, 2.82, 2.82, 2.82]}, "by_charge": {"+1": {"nearest_atoms_Å": {"Sb": [2.57, 2.57, 2.58, 2.58]}, "guest_off_its_site_Å": 0.09, "largest_move_of_a_host_atom_Å": 0.32, "the_cell's_moment_μB": 0, "highest_filled_orbital": {"eV": -0.28, "percent_on_the_guest": 10}, "lowest_empty_orbital": {"eV": 0.18, "percent_on_the_guest": 47}}, "0": {"nearest_atoms_Å": {"Sb": [2.56, 2.57, 2.57, 2.57]}, "guest_off_its_site_Å": 0.02, "largest_move_of_a_host_atom_Å": 0.27, "the_cell's_moment_μB": 1, "moment_on_the_guest_μB": 0.56, "highest_filled_orbital": {"eV": -0.09, "percent_on_the_guest": 42}, "lowest_empty_orbital": {"eV": 0.42, "percent_on_the_guest": 48}}}}, "HSE06": {"moments_and_shares": "Hirshfeld's and Voronoi's, in our DFT code", "nearest_atoms_of_the_replaced_atom_Å": {"Sb": [2.82, 2.82, 2.82, 2.82]}, "by_charge": {"+1": {"no_atom_moved_in_this_functional": true, "nearest_atoms_Å": {"Sb": [2.57, 2.57, 2.58, 2.58]}, "guest_off_its_site_Å": 0.09, "largest_move_of_a_host_atom_Å": 0.32, "the_cell's_moment_μB": 0, "highest_filled_orbital": {"eV": -0.33, "percent_on_the_guest": 4}, "lowest_empty_orbital": {"eV": 0.5, "percent_on_the_guest": 33}}, "0": {"nearest_atoms_Å": {"Sb": [2.58, 2.58, 2.58, 2.59]}, "guest_off_its_site_Å": 0.03, "largest_move_of_a_host_atom_Å": 0.27, "the_cell's_moment_μB": 1, "moment_on_the_guest_μB": 0.68, "highest_filled_orbital": {"eV": -0.23, "percent_on_the_guest": 23}, "lowest_empty_orbital": {"eV": 0.77, "percent_on_the_guest": 31}}}}, "DD-RSH-CAM": {"moments_and_shares": "Hirshfeld's and Voronoi's, in our DFT code", "nearest_atoms_of_the_replaced_atom_Å": {"Sb": [2.82, 2.82, 2.82, 2.82]}, "by_charge": {"+1": {"no_atom_moved_in_this_functional": true, "nearest_atoms_Å": {"Sb": [2.57, 2.57, 2.58, 2.58]}, "guest_off_its_site_Å": 0.09, "largest_move_of_a_host_atom_Å": 0.32, "the_cell's_moment_μB": 0, "highest_filled_orbital": {"eV": -0.31, "percent_on_the_guest": 4}, "lowest_empty_orbital": {"eV": 0.56, "percent_on_the_guest": 32}}, "0": {"nearest_atoms_Å": {"Sb": [2.58, 2.58, 2.58, 2.59]}, "guest_off_its_site_Å": 0.02, "largest_move_of_a_host_atom_Å": 0.26, "the_cell's_moment_μB": 1, "moment_on_the_guest_μB": 1.01, "highest_filled_orbital": {"eV": -0.26, "percent_on_the_guest": 4}, "lowest_empty_orbital": {"eV": 0.69, "percent_on_the_guest": 28}}}}}, "structure": {"host": {"relaxed_in": "r²SCAN+rVV10", "relaxed_by": "our DFT code", "cell": {"a": 6.521}, "sites": [["In", "4a", 0, 0, 0], ["Sb", "4c", 0.25, 0.25, 0.25]], "starting_structure": "a measured one from the Crystallography Open Database"}, "defect_in_r²SCAN+rVV10": {"supercell_vectors_Å": [[9.781, 0.0, -9.781], [0.0, 9.781, -9.781], [9.781, 9.781, 0.0]], "the_16_nearest_atoms_from_the_guest_by_charge_Å": {"+1": [["Sb", 1.45, 1.55, 1.44], ["Sb", -1.44, 1.57, -1.44], ["Sb", -1.52, -1.4, 1.53], ["Sb", 1.54, -1.4, -1.52], ["In", -3.24, -3.14, 0.0], ["In", 0.01, -3.14, -3.24], ["In", 0.02, -3.13, 3.26], ["In", 3.26, -3.13, 0.02], ["In", -3.22, 0.12, -3.22], ["In", 3.23, 0.12, 3.23], ["In", -3.26, 0.14, 3.27], ["In", 3.28, 0.14, -3.26], ["In", 0.04, 3.33, -3.22], ["In", -0.02, 3.32, 3.23], ["In", -3.23, 3.33, 0.04], ["In", 3.24, 3.33, -0.02]], "0": [["Sb", -1.52, 1.39, -1.53], ["Sb", -1.48, -1.48, 1.48], ["Sb", 1.48, -1.48, -1.49], ["Sb", 1.52, 1.4, 1.53], ["In", -3.23, 3.18, -0.01], ["In", -0.02, 3.18, -3.23], ["In", 3.24, 3.18, 0.03], ["In", 0.03, 3.19, 3.24], ["In", 3.23, -3.22, 0.01], ["In", -3.23, -3.22, 0.01], ["In", 0.0, -3.22, 3.23], ["In", 0.01, -3.23, -3.23], ["In", 3.24, 0.01, -3.23], ["In", -3.23, 0.01, 3.24], ["In", 3.27, 0.0, 3.27], ["In", -3.27, -0.01, -3.27]]}}}, "notes": {"on all the methods": ["Charges from +1 to −3 were calculated, in a supercell of 54 atoms whose images lie 13.8 Å apart. There, at one mean-value k-point, away from Γ, VASP relaxed 30 defect structures with PBEsol, and then, with r²SCAN+rVV10, the best at each charge that the defect held. A relaxation stops, often at its first step in the second functional, once it is predicted to gain under 4 meV more in the first or 8 meV in the second (16 after its first step), and that gain is counted. One that runs out of steps may have up to 50 meV left. The size correction (after Kumagai and Oba) uses a static permittivity of 16.0, from our DFT code's perturbation theory with HSE06. That permittivity may not be converged. Of the structures in PBEsol, 12 began from random distortions, at charges of +1, 0 and −1. Where PBEsol left other forms near the best there, the lowest few were relaxed in r²SCAN+rVV10 too. That stage found no clearly lower state that is counted.", "Only the nearest neighbours are listed, so longer bonds may be left out.", "Every value leaves out spin–orbit coupling.", "The host was relaxed with its symmetry kept. On a coarser k-mesh that both codes took, VASP's gap with the supercell's PAW files differs from our DFT code's in HSE06 by +0.021 eV (+5.8%), and in DD-RSH-CAM by +0.098 eV (+22.5%). The conduction-band bottom is set by our DFT code's gap, so depths below it from VASP's cells would change by as much against VASP's own.", "DD-RSH-CAM's share of exact exchange comes from the electronic permittivity in HSE06, since r²SCAN nearly closes the gap, and wasn't made self-consistent. Fitted to the screening in the random-phase approximation on r²SCAN's bands, its inverse range is 1.12 Å⁻¹.", "Spin–orbit coupling closes the host's gap in r²SCAN, or nearly does, and may invert its bands, so that gap's change may understate how far the edges move.", "The search can still miss a lower structure. In 91 settled defects of a random sample, twelve further random starting structures at each charge that they held lowered the least energy at some Fermi level by over 0.1 eV in 11, in r²SCAN's first supercell. The median of those falls was 0.4 eV (17% of the gap), and the largest 1.9 eV. Counting unstable charges too, 27 of 424 states fell by over 0.1 eV. This record's values include no such further random structures.", "To scale any error here, 0.1 eV is 28% of this crystal's gap in HSE06. The tests and other runs of ours that the methods' notes cite mostly used earlier builds of the programs."], "on r²SCAN+rVV10": ["Aligned by the mean electrostatic potential, HSE06's valence-band top lies 0.20 eV below r²SCAN+rVV10's, and its conduction-band bottom 0.05 eV above r²SCAN+rVV10's, whose gap is 0.11 eV with the supercell's settings. Spin–orbit coupling is left out, and may narrow that gap by up to a few tenths of an eV. Unless it is said below, a deep level stays put while those edges move, so its depth changes by that edge's shift.", "With r²SCAN+rVV10, VASP also relaxed the states that are stable or nearly so in a larger supercell, of 128 atoms whose images lie 18.4 Å apart, and corrected them likewise. That changed their energies by −0.06 eV at +1, +0.11 eV at 0 and +0.28 eV at −1. In that cell they and the perfect crystal were last relaxed with four k-points in place of one, which by itself changed their energies by up to 0.14 eV. The results include those changes, while the structures are the first cell's. Any other charge takes the change of the nearest one that was repeated. Counting from the valence-band top, the first cell alone gave (+1/0) at 0.15 eV. A still larger cell might move (+1/0) by up to as much again, either way.", "No negative state was found to be stable in the gap (though the crossing (0/−1) lies only 0.31 eV inside the conduction band).", "At a charge of 0, with one unpaired electron and 70% of the atoms' spin on one Ru, it has 4 Sb at 2.57 Å, where In had 4 Sb at 2.82 Å. At a charge of +1, it has 4 Sb at 2.57 Å, where In had 4 Sb at 2.82 Å.", "Where Ru has a partly filled d or f shell, its levels are less sure, since r²SCAN misplaces such a shell.", "With the Fermi level at the valence-band top, the formation energy is 5.68 eV at a charge of −3. By these runs that charge is never stable, and in a larger cell the defect may not keep it.", "The chemical potentials rest on energies at 0 K in r²SCAN+rVV10, by our DFT code, of the elements, the host and any competing phases, each relaxed within its symmetry and searched for lower magnetic states in small cells. Those phases were picked from lists of known and predicted crystals by earlier calculations and learned potentials' estimates, so one may have been missed. Unmeasured cells that seem to be only the host with a little of the guest weren't counted."], "on HSE06": ["Our DFT code then relaxed the perfect cell and seven of the defect's structures in HSE06, on the same lattice but without dispersion forces. The perfect cell's atoms hardly moved. The valence-band top is the perfect cell's highest level, moved by HSE06's step from its k-point to the true top, and the gap of 0.4 eV is HSE06's by our DFT code. Spin–orbit coupling is left out, and may narrow that gap by up to a few tenths of an eV.", "At each structure's end our DFT code searched for a lower electronic state, with the net spin free. The atoms were held in that search, so it can miss a state that is lower only once they have moved. At a charge of −3 the state that counts is that search's, with opposed moments and no net spin, and lies 0.04 eV below the state with no net spin from which the search began, which is part of its gain on relaxing.", "At a charge of −1 the defect was also relaxed from the structure and spin that it has in DD-RSH-CAM, which gave no clearly lower state that it holds tightly.", "With r²SCAN+rVV10, VASP also relaxed the states that are stable or nearly so in a larger supercell, of 128 atoms whose images lie 18.4 Å apart, and corrected them likewise. That changed their energies by −0.06 eV at +1, +0.11 eV at 0 and +0.28 eV at −1. In that cell they and the perfect crystal were last relaxed with four k-points in place of one, which by itself changed their energies by up to 0.14 eV. HSE06 wasn't run in that cell, and its energies at those charges are given the same changes. A still larger cell might move a level by up to as much again, either way. Any other charge takes the change of the nearest one that was repeated.", "As the Fermi level rises through the gap, the defect's charge goes from +1 to 0. (+1/0) lies 0.20 eV above the valence-band top and 0.16 eV below the conduction-band bottom. No negative state was found to be stable in the gap (though the crossing (0/−1) lies only 0.27 eV inside the conduction band).", "Counting from the valence-band top, the study from r²SCAN+rVV10's energies, in the same gap, has (+1/0) at 0.32 eV.", "At a charge of 0, with one unpaired electron and 66% of the atoms' spin on one Ru, it has 4 Sb at 2.58 Å, where In had 4 Sb at 2.82 Å. At a charge of +1, it has 4 Sb at 2.57 Å, where In had 4 Sb at 2.82 Å.", "The defect's own relaxation in HSE06 gained 0.00 eV at +1, 0.01 eV at 0, 0.01 eV at −1, 0.01 eV at −2 and 0.04 eV at −3.", "At a charge of 0 the defect can capture a hole from the valence-band top, which frees 0.20 eV. The atoms then move, by 4.0 amu^½ Å in mass-weighted distance, and give 0.17 eV to phonons. Of that relaxation, 0.02 eV is the correction for the cell's size, mostly for the ions' polarisation beyond it. The motion and its forces are only those within the cell. By the forces that set off that motion, the phonons' mean energy is 15 meV. Any error in HSE06's gap passes into these energies. This isn't the light of a transition within Ru's own d or f shells, which wasn't calculated. This hybrid's light, as it's calculated here, wasn't checked against measurement. In r²SCAN+rVV10 a larger supercell with four k-points makes the relaxation energy 50% lower. If the defect's level is nearly degenerate, those four can hide a real Jahn–Teller distortion, and that cell's value may itself be too low. Neither cell's value is known to be right. This capture's own is the first cell's, so it and the distance, Huang–Rhys factor, barrier and emission that go with it can't be trusted. The zero-phonon line doesn't depend on it.", "Where Ru has a partly filled d or f shell, its levels are less sure, since its starting structures and spins come from semilocal functionals, and a hybrid too can misplace such a shell."], "on DD-RSH-CAM": ["Our DFT code then relaxed the perfect cell and six of the defect's structures in DD-RSH-CAM, on the same lattice but without dispersion forces. The perfect cell's atoms hardly moved. The valence-band top is the perfect cell's highest level, moved by DD-RSH-CAM's step from its k-point to the true top, and the gap of 0.4 eV is DD-RSH-CAM's by our DFT code. Spin–orbit coupling is left out, and may narrow that gap by up to a few tenths of an eV. DD-RSH-CAM's share of exact exchange falls from 100% at short range to 7% at long range, which is the inverse of the crystal's electronic permittivity, and is half way between at 0.4 Å.", "At each structure's end our DFT code searched for a lower electronic state, with the net spin free. The atoms were held in that search, so it can miss a state that is lower only once they have moved. At a charge of −3 the state that counts is that search's, with two unpaired electrons, and lies 0.27 eV below the state with no net spin from which the search began, which is part of its gain on relaxing.", "With r²SCAN+rVV10, VASP also relaxed the states that are stable or nearly so in a larger supercell, of 128 atoms whose images lie 18.4 Å apart, and corrected them likewise. That changed their energies by −0.06 eV at +1, +0.11 eV at 0 and +0.28 eV at −1. In that cell they and the perfect crystal were last relaxed with four k-points in place of one, which by itself changed their energies by up to 0.14 eV. DD-RSH-CAM wasn't run in that cell, and its energies at those charges are given the same changes. A still larger cell might move a level by up to as much again, either way. Any other charge takes the change of the nearest one that was repeated.", "As the Fermi level rises through the gap, the defect's charge goes from +1 to 0. (+1/0) lies 0.14 eV above the valence-band top and 0.29 eV below the conduction-band bottom. No negative state was found to be stable in the gap (though the crossing (0/−1) lies only 0.12 eV inside the conduction band).", "Counting from the valence-band top, the study from r²SCAN+rVV10's energies, in HSE06's gap of 0.4 eV, has (+1/0) at 0.32 eV. That puts (+1/0) 0.04 eV below HSE06's conduction-band bottom.", "At a charge of 0, with one unpaired electron and 74% of the atoms' spin on one Ru, it has 4 Sb at 2.58 Å, where In had 4 Sb at 2.82 Å. At a charge of +1, it has 4 Sb at 2.57 Å, where In had 4 Sb at 2.82 Å.", "The defect's own relaxation in DD-RSH-CAM gained 0.00 eV at +1, 0.01 eV at 0, 0.04 eV at −1, 0.01 eV at −2 and 0.28 eV at −3.", "Where Ru has a partly filled d or f shell, its levels are less sure, since its starting structures and spins come from semilocal functionals, and a hybrid too can misplace such a shell."]}, "run_times": ["HSE06 single point, with a search for lower states, in our DFT code, 2 runs (54 atoms): 302 to 565 s each on 8 vCPUs (AMD EPYC, Intel Xeon).", "HSE06 relaxation, with a search for lower states, in our DFT code, 9 runs (54 atoms): 134 to 2,355 s each on 8 vCPUs (AMD EPYC, Intel Xeon).", "HSE06 band edges of the host in our DFT code (2 atoms): 6 s on 16 vCPUs (AMD EPYC).", "DD-RSH-CAM single point, with a search for lower states, in our DFT code (54 atoms): 335 s on 8 vCPUs (AMD EPYC).", "DD-RSH-CAM relaxation, with a search for lower states, in our DFT code, 7 runs (54 atoms): 185 to 4,360 s each on 8 vCPUs (AMD EPYC, Intel Xeon).", "DD-RSH-CAM band edges of the host in our DFT code (2 atoms): 7 s on 16 vCPUs (AMD EPYC).", "HSE06 single point of a reference in our DFT code, 2 runs (1 to 2 atoms): 24 to 35 s each on 8 vCPUs (AMD EPYC).", "r²SCAN+rVV10 single point, with a search for lower states, in our DFT code, 3 runs (54 atoms): 69 to 149 s each on 8 vCPUs (AMD EPYC).", "r²SCAN+rVV10 single point of a reference in our DFT code, 2 runs (1 to 2 atoms): 3 to 4 s each on 8 vCPUs (AMD EPYC)."]}